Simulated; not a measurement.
{"formula": "V3AlC", "space_group": "Pnma", "property": "magnetic ground state among collinear orders", "method": {"name": "r²SCAN", "program": "dft", "known_error": "On metals of V to Ni other than oxides and halides in our tests, it told rightly whether a magnet has a net moment or is an antiferromagnet in 82 of 96, made strong magnets' net moments 14% too large on average, and gave moments to 13 of 22 that have no magnetic order. Its competing phases and elements may have used any of our builds. Put on one zero, their energies agreed within 0.13 meV per atom in nine of ten, but about one magnetic run in fifty ended in another state."}, "notes": ["The moments are spins alone, and a site's is that within a sphere whose radius is about 0.4 of its atom's shortest bond.", "A label such as V1 counts that element's sites, in the structure's order.", "Plain r²SCAN's moments in the antiferromagnetic metals that we tested were about right where the measured ones are large, but 1 to 2 μB too high where those are about 2 μB or less. Plain r²SCAN also gives moments, small or large, to many metals that have no magnetic order."], "caution": "Some of these results are doubtful; see the notes after them.", "values": {"magnetic_order": "antiferromagnetic", "kind_of_order_is_decided_in_this_method": false, "net_moment_μB_per_formula_unit": 0.0, "site_moments_μB": {"V1": [0.19, -0.19], "V2": [0.19, -0.19], "V3": [0.05, -0.05]}, "list_of_orders": [{"order": "the ground state's order (spins opposed in all of the V1–V2 pairs at 2.63 Å)", "energy_meV_per_magnetic_atom": -0.6}, {"order": "no moments", "energy_meV_per_magnetic_atom": 0}]}, "structure": {"cell": {"a": 8.796, "b": 2.999, "c": 9.222}, "sites": [["V", "4c", 0.0775, 0.25, 0.2497], ["V", "4c", 0.1793, 0.25, 0.7142], ["V", "4c", 0.3739, 0.25, 0.4724], ["Al", "4c", 0.375, 0.25, 0.983], ["C", "4c", 0.0216, 0.25, 0.8661]], "relaxed_in": "r²SCAN", "starting_structure": "a calculated one from the Alexandria database"}, "ground_state": {"method": "r²SCAN", "program": "dft", "energy_above_hull_meV_per_atom": 119}, "notes_on_the_results": {"notes": ["By their coarse meshes of k-points, the list's energies can be several meV off.", "In a separate calculation of its elastic constants at 0 K, a strain lowered the structure's energy, so it came out mechanically unstable. These values are for it undistorted.", "The magnetic order is undecided, since the lowest states are too close to rank with confidence. The values are for one of them. Spins are opposed in all of the V1–V2 pairs at 2.63 Å and in all at 2.73 Å. The spins form alternating (010) layers, 1.5 Å apart. DFT often gives a metal weak moments that the real one lacks, so this one's may not be real.", "This is the lowest state found from ten collinear starts. The list's distances and energies, per magnetic atom, are from rougher runs with fewer k-points, on the structure relaxed from parallel spins. With the full k-points, and relaxed only where that promised a gain, this state lies 0.2 meV per magnetic atom below the state without moments. Relaxing this order promised next to no gain, so its structure is the one to which the parallel start relaxed. The atoms that count as magnetic here are 2/3 of the V."]}}